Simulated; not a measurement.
{"formula": "Ca3Pt4As4", "space_group": "Pmmm", "property": "plasma frequency and Fermi velocity", "method": {"name": "r²SCAN", "program": "The DFT code and BoltzTraP2 26.3.1", "known_error": "In our tests on 28 metals, its plasma frequencies missed the measured ones by 13% in the median and were mostly too high, most of all in the magnets Fe and FeSn, at 1.7 and 2.6 times the measured."}, "notes": ["BoltzTraP2 interpolated the bands from 432 irreducible k-points. The sums over the Fermi surface are at 300 K, without spin–orbit coupling. The plasma frequency is Drude's, unscreened. All electrons are taken to have one mean free path λ, which isn't calculated. Correlations that make electrons heavier are left out."], "structure": {"cell": {"a": 4.114, "b": 4.268, "c": 12.557}, "sites": [["Ca", "1a", 0, 0, 0], ["Ca", "2r", 0, 0.5, 0.2991], ["Pt", "1c", 0, 0, 0.5], ["Pt", "1h", 0.5, 0.5, 0.5], ["Pt", "2s", 0.5, 0, 0.1878], ["As", "2s", 0.5, 0, 0.3794], ["As", "2t", 0.5, 0.5, 0.0999]], "relaxed_in": "r²SCAN", "starting_structure": "a calculated one from the Open Quantum Materials Database"}, "values": {"plasma_frequency_eV": 2.86, "rms_fermi_velocity_1e5_m_per_s": 3.4, "resistivity_times_mean_free_path_1e-16_ohm_m2": 25.3, "lowest_plasma_frequency_eV": 2.34, "highest_plasma_frequency_eV": 3.42, "resistivity_times_mean_free_path_along_best_axis_1e-16_ohm_m2": 17.5, "resistivity_times_mean_free_path_along_worst_axis_1e-16_ohm_m2": 35.4}, "ground_state": {"method": "r²SCAN", "program": "dft", "energy_above_hull_meV_per_atom": 52, "magnetic_order": "none"}, "notes_on_the_results": {"notes": ["The plasma frequency is 3.42 eV along b, 2.72 along c and 2.34 along a, with a root mean square of 2.86. On their own k-mesh, these sums have 0.54 states per eV and atom at the Fermi level.", "The resistivity times λ is 17.5 × 10⁻¹⁶ Ω m² along b, 30.0 along a and 35.4 along c, with a harmonic mean of 25.3."]}, "run_times": {"this_property": ["r²SCAN single point with band energies, 5 runs (11 atoms, 196 k-points): from 11 s (bands at 70 k-points) to 28 s (bands at 320 k-points) on 16 vCPUs (AMD EPYC), summing to 94 s.", "BoltzTraP2, band interpolation and Boltzmann transport, 3 runs (11 atoms, 6 bands): from 4 s (70 irreducible k-points) to 5 s (180 irreducible k-points) on 4 vCPUs (Intel Xeon), summing to 13 s.", "Together these used 26 vCPU-minutes."]}}